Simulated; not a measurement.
{"formula": "Sc2MgRh4Ga", "space_group": "R-3m", "property": "orbital make-up of the electronic states", "method": {"name": "r²SCAN, with Löwdin's projections of the states", "program": "our DFT code", "known_error": "In our tests on 61 crystals, our DFT code and VASP agreed within 0.05 eV on a centre and 1 point on a share nine times in ten, but another choice of orbitals often changes a share by 10 to 60% of itself, and typically moves a centre by 0.1 eV, or by 0.3 for an early metal's d and 0.7 for a metal's p."}, "notes": ["Our DFT code projects the states on free atoms' orbitals, made orthogonal by Löwdin's method, and our own script averages over energy, so counts and shares are approximate.", "A shell's centre is the mean energy of the middle 80% of its filled states, over all its element's atoms, and its marks are the means around their 10% and 90% points. Its count includes its share of the bonds, so a formally empty shell has one too.", "Energies are from the Fermi level, and states are counted down to −12 eV, or −17 for Sc 3d, Ga 4s and Ga 4p. A shell may have gaps between its marks, so its centre is a mean and needn't be a level. Weight in a distant band can pull a mark far out, and the centre too.", "Densities of states are of both spins, and are converged to about 5%, except beside narrow peaks and in dips. Those at the Fermi level are averaged over about 0.1 eV, so beside a steep edge they take in its tail.", "The rest of the states lies in shells that aren't named, such as most elements' outer s, or in no orbital, as between the atoms. Most metals' empty p shells aren't projected on, so their neighbours' counts and shares take in part of that weight.", "The d shell of Sc is wide enough to take in part of the neighbours' states, so its weight in the filled states and at the Fermi level can be too high."], "values": {"filled_shells": {"Sc 3d": {"electrons_per_atom": 1.8, "centre_eV": -2.52, "lower_mark_eV": -4.5, "upper_mark_eV": -0.6}, "Rh 4d": {"electrons_per_atom": 8.5, "centre_eV": -2.37, "lower_mark_eV": -3.9, "upper_mark_eV": -1.1}, "Ga 4s": {"electrons_per_atom": 1.2, "centre_eV": -6.97, "lower_mark_eV": -8.2, "upper_mark_eV": -1.6}, "Ga 4p": {"electrons_per_atom": 2.2, "centre_eV": -3.39, "lower_mark_eV": -4.9, "upper_mark_eV": -0.8}}, "states_at_the_fermi_level_per_eV_per_atom": 0.34, "mean_states_per_eV_per_atom_in_ranges_from_the_fermi_level": {"−1.5 to 0 eV": 0.78, "−0.3 to 0 eV": 0.44, "0 to 0.3 eV": 0.24, "0 to 1.5 eV": 0.37}, "shares_at_the_fermi_level_percent": {"Rh 4d": 39, "Sc 3d": 24, "Ga 4p": 13, "Ga 4s": 2, "the rest": 22}, "states_at_the_fermi_level_per_eV_per_atom_of_its_element": {"Sc 3d": 0.32, "Rh 4d": 0.27, "Ga 4s": 0.057, "Ga 4p": 0.36}}, "structure": {"cell": {"a": 4.414, "c": 21.613}, "sites": [["Sc", "6c", 0, 0, 0.2491], ["Mg", "3a", 0, 0, 0], ["Rh", "6c", 0, 0, 0.1268], ["Rh", "6c", 0, 0, 0.3772], ["Ga", "3b", 0, 0, 0.5]], "relaxed_in": "r²SCAN", "starting_structure": "a calculated one from the Alexandria database"}, "ground_state": {"method": "r²SCAN", "program": "our DFT code", "energy_above_hull_meV_per_atom": 1, "magnetic_order": "none"}, "notes_on_the_results": {"notes": ["Within 1.5 eV of the Fermi level the density of states, per eV and atom and averaged over about 0.1 eV, is highest (1.79) at the lower end of that range. Within 1.5 eV of the Fermi level it is lowest (0.11) at +0.55 eV."]}, "run_times": {"this_property": ["Our DFT code, r²SCAN single point with density of states (8 atoms, 10×10×10 k-mesh, 18×18×18 k-mesh for the density of states): 27 s on 16 vCPUs (AMD EPYC)."]}}